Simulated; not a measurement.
{"subject": "Diffusion of one Cu adatom on two layers of pseudomorphic Ni on Cu(100)", "series": ["Adatoms on two layers of pseudomorphic Ni on Cu(100), in which the adatom changes", "Cu adatoms on Cu(100), with a pseudomorphic cap beneath them, in which the cap changes"], "substrate": "The cell has Cu₆₄Ni₃₂ and one adatom, in 10.08 × 10.08 Å at 90°, and is 24.4 Å high. It was cut from the fcc crystal (a = 3.564 Å in PBEsol), with close-packed rows along x, and its lowest 32 atoms are held. The added element's arrangement is a chosen model, begun on the sites that continue the metal's own stacking, and wasn't compared with others, such as mixed, clustered or misfitted ones. In PBEsol the slab's moments of over 0.3 μB are all parallel. The clean slab was relaxed in each semilocal method, also from one random shake, which found nothing lower by over 0.02 eV. No other reconstruction was tried, whatever the real face does.", "method": {"PBEsol": "Plane-wave PAW in the DFT code, with a cutoff of 420 eV (the middle of a smooth one), 3 × 3 k-points centred on Γ, Gaussian smearing of 0.15 eV extrapolated to zero, and a dipole correction. Spin is collinear, with a free moment. Each site and saddle is converged to 0.03 eV/Å on DFT's own forces, and each saddle's DFT curvature along its path is negative or nearly zero, unless a doubt says otherwise. Forces had an SCF tolerance of 1e-6 eV an atom, which is looser than the default. Each energy had the default, and the program's search for lower electronic states. In a magnetic slab that search keeps the order of the slab's moments.", "r²SCAN+rVV10": "Converged in the same way at its own lattice constant (-0.1%), with a cutoff of 510 eV. Its points began at PBEsol's, and it had no search of its own for other sites or paths.", "RPBE": "Converged in the same way at its own lattice constant (+3.1%), with a cutoff of 420 eV. Its points began at PBEsol's, and it had no search of its own for other sites or paths.", "search": "The learned potential PET-OMat-S v1.0.0, corrected to this case's 16 PBEsol points, proposed the structures. From 5 unlike places it found 1 site and traced 1 path between sites, and 2 exchanges with one surface atom, of which DFT followed the lowest if it came within about 0.6 eV of the hops. Every energy here is DFT's, but which sites a saddle joins, and the stability of each point in other directions, rest on that corrected potential.", "left_out": "The energies have no zero-point or thermal part, and no spin–orbit coupling. The cell is neutral, and the surface has no defects but those named."}, "known_errors": ["No measurement on a strained, capped, alloyed or partly covered metal was compared. Against 87 measured barriers on flat faces, mostly of metals, r²SCAN+rVV10's median error is 26% (0.08 eV), more often too high than too low, which misses our mark of 20%. Between cases that share an adatom or a substrate and differ by over 0.1 eV, it has the right order in 169 of 186 pairs, with a mean error of 47% of the mean difference. The measurements have errors too, and those of different laboratories sometimes differ severalfold. On the 67 that all three have, the median errors are 25% in r²SCAN+rVV10, 26% in PBEsol and 19% in RPBE.", "Against 26 measured adsorption energies of metal atoms, nearly all on metals, r²SCAN+rVV10's median error is 26% (0.53 eV; always guessing the measured median gives 15%), and it binds too strongly in 21. That misses our mark of 10%.", "A harder search from other starts, begun on another potential, was made for 24 random cases of this sort. It changed none of 31 barriers by over 0.03 eV, and 2 more had a value in only one of the searches. Rearranged structures are only met by chance, and it met one over 0.1 eV below the usual search's lowest in 1 of those cases. In one its lowest site was 1.6 eV (20%) higher.", "In 15 random cases on flat metals, two more layers with a finer k-mesh and more vacuum changed barriers by a mean of 0.01 eV (2% of their mean size) and at most 0.03 eV, and adsorption energies by a mean of 0.04 eV (1% or less of their mean size) and at most 0.14 eV. In 1 case the larger cell gave no barrier. In one more the two cells' lowest sites were unlike structures, 2.8 eV apart.", "In 11 random cases on flat metals, a wider cell changed barriers by a mean of 0.01 eV (3% of their mean size) and at most 0.07 eV, and adsorption energies by a mean of 0.04 eV (1% of their mean size) and at most 0.11 eV. In one more the two cells' lowest sites were unlike structures, 1.1 eV apart."], "meanings": "An adsorption energy is from the clean slab and the free atom, and is negative where the atom binds. A barrier for hopping is the highest saddle on the lowest route that was found from the adatom's lowest site to a copy of it, less that site's energy. A structure counts as rearranged, and not as a site, if an atom of the slab has left its place, or if the adatom lies over 2 Å below where it would touch the slab from above (by covalent radii). In an exchange the adatom takes a surface atom's place, and that atom becomes the adatom. Its barrier also counts from the lowest site.", "energies_eV": {"barrier for hopping, in the easiest direction": {"PBEsol": 0.647, "r²SCAN+rVV10": 0.625, "RPBE": 0.528}, "barrier for exchange with a surface atom": {"PBEsol": 1.029, "r²SCAN+rVV10": 1.029, "RPBE": 0.913}, "adsorption energy": {"PBEsol": -3.728, "r²SCAN+rVV10": -3.762, "RPBE": -2.832}}, "agreement_between_methods": ["The barrier for hopping spans 0.119 eV among these 3 methods, or 20% of their mean size.", "The adsorption energy spans 0.930 eV among these 3 methods, or 27% of their mean size.", "Of the easiest hop and exchange, the easiest hop is lower in PBEsol, r²SCAN+rVV10 and RPBE.", "They agree on the sign of each energy that more than one of them gives."], "rates_per_second": {"about": "At 25, 100, 250 and 400 °C, for crossing one copy of that saddle from the site that its barrier counts from, by transition-state theory with no tunnelling or recrossing. Every method takes PBEsol's prefactors, which treat the adatom alone, on a held slab, as a quantum harmonic oscillator. The prefactors haven't been checked against measurements, and an error of 0.1 eV in a barrier changes a rate 49-fold at 25 °C and 5.6-fold at 400 °C.", "hopping, in the easiest direction": {"prefactor": "3.7e12, 3.7e12, 3.7e12, 3.7e12 (from vibrations of 4.0, 4.0 and 5.2 THz at the site, and 3.9 and 5.8 THz across the saddle)", "PBEsol": "4.3e1, 6.7e3, 2.1e6, 5.2e7", "r²SCAN+rVV10": "1.0e2, 1.3e4, 3.5e6, 7.6e7", "RPBE": "4.4e3, 2.7e5, 3.0e7, 4.1e8", "fastest_over_slowest": "1.0e2, 40, 14, 7.8"}, "exchange with a surface atom": {"prefactor": "3.7e12, 3.7e12, 3.7e12, 3.7e12 (assumed to be that for hopping in the easiest direction, so these rates may be tenfold off or more)", "PBEsol": "1.5e-5, 4.6e-2, 4.5e2, 7.2e4", "r²SCAN+rVV10": "1.5e-5, 4.6e-2, 4.5e2, 7.2e4", "RPBE": "1.4e-3, 1.7e0, 5.9e3, 5.3e5", "fastest_over_slowest": "91, 37, 13, 7.4"}}, "routes_in_PBEsol": {"barrier for hopping, in the easiest direction": "Routes of this height span the whole plane. On the corrected potential one of them has 1 move, of 2.5 Å, and advances by (0.0, -2.5) Å.", "barrier for exchange with a surface atom": "On the corrected potential the Ni atom that is pushed out ends 3.6 Å from where the adatom was."}, "sites_and_saddles_in_PBEsol": {"lowest site": {"place": "a fourfold hollow", "nearest_neighbours_A": "4 Ni at 2.37", "height_over_the_clean_slab's_outermost_atom_A": 1.52, "most_displaced_atom_of_the_slab": "Ni, by 0.05 Å", "adatom's_Bader_charge_e": 0.02, "adatom's_Hirshfeld_moment_muB_along_the_top_layer's": 0.01, "change_in_the_work_function_eV": -0.19, "atoms_around_the_adatom_A": "Cu 0.00 0.00 0.00; Ni -1.29 -1.29 -1.51; Ni -1.29 1.30 -1.51; Ni 1.30 -1.29 -1.51; Ni 1.30 1.29 -1.51; Ni 0.00 0.00 -3.07; Ni -2.52 0.00 -3.10; Ni 0.01 -2.52 -3.10; Ni 0.01 2.53 -3.10; Ni 2.53 0.00 -3.10"}, "saddle of the hop": {"energy_over_the_lowest_site_eV": 0.647, "place": "a bridge", "nearest_neighbours_A": "2 Ni at 2.26", "height_over_the_clean_slab's_outermost_atom_A": 1.78, "most_displaced_atom_of_the_slab": "Ni, by 0.09 Å", "adatom's_Bader_charge_e": 0.06, "adatom's_Hirshfeld_moment_muB_along_the_top_layer's": 0.02, "change_in_the_work_function_eV": -0.32, "adatom's_rough_share_of_the_motion_along_the_path": 0.96, "atoms_around_the_adatom_A": "Cu 0.00 0.00 0.00; Ni -1.33 0.00 -1.83; Ni 1.33 0.00 -1.83; Ni -1.26 2.49 -1.74; Ni -1.26 -2.49 -1.74; Ni 1.26 -2.49 -1.74; Ni 1.26 2.49 -1.74; Ni 0.00 -1.27 -3.37; Ni 0.00 1.27 -3.37; Ni -3.79 0.00 -1.80; Ni 3.79 0.00 -1.80"}, "saddle of the exchange": {"energy_over_the_lowest_site_eV": 1.029, "nearest_neighbours_A": "1 Ni at 2.24, 2 Ni at 2.27, 1 Ni at 2.41, 1 Ni at 2.64", "height_over_the_clean_slab's_outermost_atom_A": 0.75, "most_displaced_atom_of_the_slab": "Ni, by 1.48 Å, with its neighbours 2 Ni at 2.21, 1 Cu at 2.24, 1 Ni at 2.37, 1 Ni at 2.47 Å", "adatom's_Bader_charge_e": -0.01, "adatom's_Hirshfeld_moment_muB_along_the_top_layer's": 0.04, "change_in_the_work_function_eV": 0.0, "adatom's_rough_share_of_the_motion_along_the_path": 0.49, "atoms_around_the_adatom_A": "Cu 0.00 0.00 0.00; Ni -1.58 -1.58 0.07; Ni 2.01 -0.75 -0.74; Ni -0.75 2.01 -0.74; Ni 0.55 0.55 -2.29; Ni 1.80 1.80 -0.72; Ni -1.92 0.51 -2.20; Ni 0.51 -1.92 -2.20; Ni -1.95 -1.95 -2.24; Ni -0.65 -3.42 -0.73; Ni -3.42 -0.65 -0.73; Ni 1.84 -3.25 -0.76; Ni -3.25 1.84 -0.76; Ni 0.57 3.08 -2.37; Ni 3.08 0.57 -2.37; Cu -0.71 -0.71 -4.03"}, "end of the exchange": {"nearest_neighbours_A": "1 Ni at 2.36, 1 Ni at 2.41, 2 Ni at 2.46, 1 Ni at 2.50, 1 Ni at 2.51, 1 Ni at 2.52, 2 Ni at 2.62", "height_over_the_clean_slab's_outermost_atom_A": 0.12, "most_displaced_atom_of_the_slab": "Ni, by 2.36 Å, with its neighbours 1 Ni at 2.27, 2 Ni at 2.30, 1 Cu at 2.36 Å", "place": "in the place of the atom that it pushed out", "adatom's_Bader_charge_e": 0.02, "adatom's_Hirshfeld_moment_muB_along_the_top_layer's": 0.02, "change_in_the_work_function_eV": -0.21, "atoms_around_the_adatom_A": "Cu 0.00 0.00 0.00; Ni -1.39 -1.38 1.31; Ni 1.20 1.20 -1.71; Ni 1.20 -1.32 -1.70; Ni -1.32 1.20 -1.70; Ni -1.32 -1.32 -1.66; Ni 2.51 -0.05 -0.13; Ni -0.05 2.51 -0.13; Ni -0.04 -2.62 -0.09; Ni -2.62 -0.03 -0.09; Cu -0.06 -0.06 -3.44; Ni 2.46 2.46 -0.14; Ni -2.58 2.46 -0.14; Ni 2.47 -2.58 -0.14; Ni -2.64 -2.64 -0.12"}}, "clean_surface": {"work_function_eV": {"PBEsol": 5.04, "r²SCAN+rVV10": 5.03, "RPBE": 4.69}, "top_layer's_d_band_centre_from_the_Fermi_level_eV": {"PBEsol": {"Ni": -1.41}}, "largest_Hirshfeld_moment_of_an_atom_muB": {"PBEsol": 0.72, "r²SCAN+rVV10": 0.82, "RPBE": 0.75}}, "free_atom": {"moment_muB": {"PBEsol": 1.0, "r²SCAN+rVV10": 1.0, "RPBE": 1.0}}, "run_times": ["r²SCAN+rVV10 relaxation of a bulk metal in the DFT code (1 atoms): 8 s on 8 vCPUs (AMD EPYC).", "r²SCAN+rVV10 relaxation of a clean slab (96 atoms): 787 s on 16 vCPUs (AMD EPYC).", "PBEsol relaxation of a bulk metal in the DFT code (1 atoms): 7 s on 8 vCPUs (AMD EPYC).", "PBEsol relaxation of a clean slab, 2 runs (96 atoms): 50 to 308 s each on 16 vCPUs (AMD EPYC).", "search for sites and paths on the learned potential PET-OMat-S v1.0.0 (97 atoms): 104 s on 8 vCPUs (AMD EPYC).", "PBEsol single points that steer the search in the DFT code, 4 runs (97 atoms): 129 to 333 s each on 16 vCPUs (AMD EPYC).", "search for sites and paths on the learned potential PET-OMat-S v1.0.0, corrected to the DFT points so far, 2 runs (97 atoms): 125 to 292 s each on 8 vCPUs (AMD EPYC).", "PBEsol points that settle a minimum, and its search for lower states, in the DFT code, 2 runs (97 atoms): 398 to 606 s each on 16 vCPUs (AMD EPYC).", "PBEsol points that settle a saddle, and its search for lower states, in the DFT code, 2 runs (97 atoms): 558 to 621 s each on 16 vCPUs (AMD EPYC).", "PBEsol single point of a clean slab, with the search for lower states, in the DFT code (96 atoms): 554 s on 16 vCPUs (Intel Xeon).", "PBEsol states of a free atom in the DFT code (1 atoms): 11 s on 8 vCPUs (AMD EPYC).", "PBEsol single points for the adatom's vibrations in the DFT code, 2 runs (97 atoms): 561 to 663 s each on 16 vCPUs (AMD EPYC).", "r²SCAN+rVV10 single point of a clean slab, with the search for lower states, in the DFT code (96 atoms): 950 s on 16 vCPUs (AMD EPYC).", "r²SCAN+rVV10 states of a free atom in the DFT code (1 atoms): 30 s on 8 vCPUs (AMD EPYC).", "r²SCAN+rVV10 points that settle a minimum, and its search for lower states, in the DFT code (97 atoms): 943 s on 32 vCPUs (Intel Xeon).", "r²SCAN+rVV10 points that settle a saddle, and its search for lower states, in the DFT code, 2 runs (97 atoms): 846 to 942 s each on 32 vCPUs (AMD EPYC, Intel Xeon).", "RPBE relaxation of a bulk metal in the DFT code (1 atoms): 6 s on 8 vCPUs (AMD EPYC).", "RPBE relaxation of a clean slab, 2 runs (96 atoms): 47 to 335 s each on 16 vCPUs (AMD EPYC).", "RPBE single point of a clean slab, with the search for lower states, in the DFT code (96 atoms): 633 s on 16 vCPUs (AMD EPYC).", "RPBE states of a free atom in the DFT code (1 atoms): 11 s on 8 vCPUs (AMD EPYC).", "RPBE points that settle a minimum, and its search for lower states, in the DFT code (97 atoms): 842 s on 16 vCPUs (AMD EPYC).", "RPBE points that settle a saddle, and its search for lower states, in the DFT code, 2 runs (97 atoms): 628 to 728 s each on 16 vCPUs (AMD EPYC)."]}